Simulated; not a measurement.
{"formula": "Sr3Ti2MoO9", "space_group": "C2/m", "property": "magnetic ordering temperature, exchange couplings and magnons", "method": {"name": "r²SCAN linear response, with a classical Monte Carlo", "program": "The DFT code and UppASD 6.0.2", "known_error": "On insulators it came within a fifth of the measured ordering temperature for 10 of 16 in our first test, but within a quarter for only 3 of 11 in a second, where it gave 0.5 to 5 times the measured one."}, "notes": ["These values belong to the calculated collinear order, which may well not be the real one, and another order would have others.", "The spins are turned slightly, with all the electrons free to relax, and the energy is mapped on E = −Σ J e·e over pairs of unit vectors, so a positive J favours parallel spins.", "The response is on a k-mesh of 270 points, with 312 empty bands and a smearing of 0.1 eV.", "The response leaves out the U with which the crystal was relaxed.", "The Curie–Weiss temperature is much rougher than an ordering temperature, and can have the wrong sign where couplings compete.", "The remaining notes are on the crystal's structure and ground state.", "The gap in r²SCAN+U may be too narrow, but a U on Mo or W can also open a gap in a crystal that is really a metal.", "r²SCAN+U can choose the wrong magnetic order, or give one to a crystal that really has none.", "With a U, an order of the d orbitals can distort a crystal far more than it really does."], "caution": "Some of these results are doubtful; see the notes after them.", "values": {"neel_temperature_K": null}, "structure": {"cell": {"a": 9.687, "b": 5.559, "c": 6.848, "beta": 90.68}, "sites": [["Sr", "2a", 0, 0, 0], ["Sr", "4i", 0.3334, 0, 0.6704], ["Ti", "4i", 0.3325, 0, 0.164], ["Mo", "2c", 0, 0, 0.5], ["O", "2b", 0, 0.5, 0], ["O", "4e", 0.25, 0.25, 0], ["O", "4i", 0.1739, 0, 0.3296], ["O", "8j", 0.0809, 0.2522, 0.6713]], "relaxed_in": "r²SCAN+U (U = 1.4 eV on Ti and 2.7 eV on Mo)", "starting_structure": "a calculated one from the Alexandria database"}, "ground_state": {"method": "r²SCAN+U", "program": "dft", "energy_above_hull_meV_per_atom": 7, "magnetic_order": "antiferromagnetic"}, "notes_on_the_results": {"notes": ["Since this calculation closes the gap, none of the figures below is given as a value.", "In this calculation it is a metal, although the ground state has a gap, so what follows are a metal's couplings and may be far from the insulator's. Its spins are Mo 1.74 μB, with what they induce around them.", "The chief couplings in meV, each with the first atom's number of such neighbours and how their spins lie: Mo–Mo +10.5 (2 at 5.56 Å, parallel), −7.3 (4 at 5.58 Å, opposed), +1.4 (4 at 8.79 Å, parallel), −1.0 (4 at 8.82 Å, opposed), +2.3 (4 at 8.88 Å, parallel), −3.1 (4 at 11.17 Å, parallel). They are chosen by strength, number and nearness, and the strongest left out is Mo–Mo +7.2 (2 at 11.93 Å, opposed).", "All of one atom's couplings add up to: Mo +58.7 meV. In such a sum each counts as positive where it favours this order. The model fades them out between 7 and 14 Å, and each sum is of the faded ones, though the chief couplings are given whole. In the model, parallel spins lie 28 meV per spin above this order, with the structure held.", "In the model this order is stable against every small turn, so no spiral, canting or other order lies lower.", "In a classical Monte Carlo (UppASD) it orders at 163 K, against 227 K in mean field. The Curie–Weiss temperature is +8.0 K.", "Magnons, by UppASD's linear spin-wave theory without anisotropy: their band is 95 meV wide, and long waves travel at 30 km/s in the fastest direction and 14 in the slowest. The higher magnons would be broadened by the electrons' spin flips.", "The remaining notes are on the crystal's structure and ground state.", "The crystal's relaxation began in space group P-3m1 with 15 atoms in the primitive cell, and didn't keep that symmetry."]}, "run_times": {"this_property": ["r²SCAN single point (30 atoms, 45 k-points, spin-polarised, light settings): 73 s on 16 vCPUs (AMD EPYC).", "r²SCAN single point with exchange couplings (30 atoms, 270 k-points, spin-polarised): 57 min on 32 vCPUs (AMD EPYC).", "UppASD, classical Heisenberg Monte Carlo temperature scan with the model's ground state and spin waves (2 spins and 58 couplings per cell, supercells of some thousands of spins): 30 s on 16 vCPUs (AMD EPYC).", "Together these used 31 vCPU-hours."]}}